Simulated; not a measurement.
{"formula": "MnGe3I8", "space_group": "R-3m", "property": "refractive index and optical absorption", "method": {"name": "r²SCAN+U+rVV10 by independent particles, moved to HSE06's gap, without excitons, local fields, phonons or spin–orbit coupling", "program": "dft", "known_error": "We have no test on magnets, and in our tests on 54 other crystals with direct gaps over 1.2 eV, it missed the refractive index measured below the gap by 3% on average."}, "notes": ["In a magnet one shift for all transitions is crude, and those within an ion's own shell, which colour many such crystals, are missing. Local fields would lower the index and the absorption most for light polarised perpendicular to its layers. In our tests on four layered semiconductors, that index less the one within the layers was 0.2 to 0.6 too high, so a large birefringence may be half the real one, and a small one many times too small or of the wrong sign. If p, d or f levels of I form a band edge, spin–orbit coupling mixes them, which can brighten a weak or forbidden transition, though not one that parity forbids, and can shrink the spread between polarisations.", "Spin–orbit coupling, which is left out, narrows the band gap by an estimated 0.10 eV, and may move the onsets by as much.", "The onsets share the error of HSE06's gap. We have no test on such magnets, and in our tests on 44 magnetic insulators of 3d metals HSE06 missed the measured gap by 0.7 eV on average.", "The remaining notes are on the crystal's structure and ground state.", "In our tests on five chlorides and bromides, the gap in r²SCAN with a U was up to 1.5 eV too narrow.", "r²SCAN+U+rVV10 can choose the wrong magnetic order, or give one to a crystal that really has none."], "values": {"refractive_index_at_long_wavelengths": 2.62, "electronic_permittivity": 6.87, "refractive_index_at_589_nm": 2.87, "refractive_index_at_589_nm_by_polarisation": {"across c": 2.93, "along c": 2.74}, "birefringence_at_long_wavelengths": 0.125, "birefringence_at_589_nm": 0.189, "abbe_number": 7.9, "onset_of_direct_absorption_at_1_per_μm_eV": 3.09, "onset_above_band_gap_eV": 0.24, "onset_of_direct_absorption_at_10_per_μm_eV": 3.21, "direct_absorption_at_589_nm_per_μm": 0, "efficiency_of_an_ideal_solar_cell_0.5_μm_thick_by_direct_absorption_percent": 3.6}, "structure": {"cell": {"a": 8.416, "c": 20.736}, "sites": [["Mn", "3a", 0, 0, 0], ["Ge", "9e", 0.5, 0, 0], ["I", "6c", 0, 0, 0.2487], ["I", "18h", 0.163, 0.837, 0.0825]], "relaxed_in": "r²SCAN+U+rVV10 (U = 1.7 eV on Mn)", "starting_structure": "a calculated one from the Alexandria database"}, "ground_state": {"method": "r²SCAN+U+rVV10", "program": "dft", "energy_above_hull_meV_per_atom": 3, "magnetic_order": "antiferromagnetic"}, "notes_on_the_results": {"notes": ["Every transition is moved up by 0.42 eV, which makes the least direct gap 3.00 eV, as in HSE06. The band gap in HSE06 is 2.86 eV, and without phonons nothing is absorbed between the two.", "The transition across r²SCAN+U+rVV10's least direct gap is weak: its Kane energy 2|p|²/m is 0.99 eV, as a mean over polarisations (0.00 across c and 3.0 along c). The first transition at that point whose mean Kane energy is 1 eV or more lies 0.18 eV higher.", "Some polarisation reaches 1 per μm at 3.01 eV, and at 3.14 eV all of them do, a spread of 0.12 eV. By axis, it is first reached at 3.13 eV across c and 3.01 eV along c.", "Up to 10 eV, the mean ε₂, smoothed by 0.1 eV, has peaks of 15 at 4.8 eV and 4.5 at 9.1 eV.", "Sunlight (AM1.5G) offers 2.7 mA/cm² above the band gap of 2.86 eV, of which a film 500 nm thick on a mirror, with no reflection at its front, absorbs 1.5 by direct transitions. With only the radiative loss of a perfect absorber with that gap, a film's efficiency would be 3.6%.", "The remaining notes are on the crystal's structure and ground state.", "The crystal's relaxation began in space group C2/m with 12 atoms in the primitive cell, and ended within 0.03 Å of the higher symmetry of space group R-3m.", "The spins lie 8.4 Å or more apart and hardly couple, so they would be paramagnetic at all but the lowest temperatures."]}, "run_times": {"this_property": ["HSE06 single point with band energies (24 atoms, 8 k-points, bands at 8 k-points, spin-polarised): 1.9 min on 32 vCPUs (AMD EPYC).", "PBEsol+U single point (24 atoms, 4 k-points, spin-polarised): 13 s on 4 vCPUs (AMD EPYC).", "HSE06 single point (24 atoms, 8 k-points, spin-polarised): 29 s on 32 vCPUs (Intel Xeon).", "r²SCAN+U+rVV10 single point with independent-particle optics (24 atoms, 60 k-points, 30-point k-mesh for the optics, 347 bands, k·p interpolation between the k-points, spin-polarised): 4.6 min on 16 vCPUs (Intel Xeon).", "r²SCAN+U+rVV10 single point with independent-particle optics (24 atoms, 60 k-points, 1 k-point for the optics, 68 empty bands, spin-polarised): 69 s on 16 vCPUs (AMD EPYC).", "Together these used 2.8 vCPU-hours."]}}